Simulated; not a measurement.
{"formula": "Sr2Pt4AgGa3", "space_group": "P-4m2", "property": "relaxed structure and formation energy", "method": {"name": "r²SCAN", "program": "our DFT code", "known_error": "On alloys and other crystals with few anions or none in our tests, it missed measured formation enthalpies by 0.05 eV per atom and volumes by 1.5% on average. Its competing phases and elements may have used any of our builds. Put on one zero, their energies agreed within 0.13 meV per atom in nine of ten, but about one magnetic run in fifty ended in another state."}, "notes": ["A learned potential took the relaxation's first steps, and DFT finished it. No distortion of lower symmetry was looked for, except any that an order of spins or orbitals brings, so the crystal may be unstable against one.", "The values with spin–orbit coupling rest on a further run, with no atom moved. All the others leave it out. In our tests on six compounds, our DFT code and VASP differed by 0.01 eV per atom on average in the coupling's effect on the formation energy.", "The hull is built from a list of measured and predicted phases of these elements, in the same method. Most of those were relaxed by a learned potential and then loosely by DFT, which in a few left the potential's cell as it was.", "In our tests the cohesive energies of 22 transition metals missed by 0.4 eV per atom on average, and a compound carries its elements' errors in proportion.", "The states at the Fermi level are averaged over about 0.1 eV.", "A label such as Pt1 counts that element's sites, in the structure's order.", "The formation energy is relative to fcc Sr (ferromagnetic in r²SCAN, unlike the real metal; the moments lower that metal by about 8 meV per Sr atom), fcc Pt, fcc Ag and α-Ga.", "Our list of phases has no other structure of this formula, so none was compared."], "structure": {"cell": {"a": 4.237, "c": 11.074}, "sites": [["Sr", "2g", 0, 0.5, 0.2525], ["Pt", "1a", 0, 0, 0], ["Pt", "1b", 0.5, 0.5, 0], ["Pt", "2g", 0, 0.5, 0.6495], ["Ag", "1c", 0.5, 0.5, 0.5], ["Ga", "1d", 0, 0, 0.5], ["Ga", "2g", 0, 0.5, 0.8733]], "relaxed_in": "r²SCAN", "before_relaxation": {"source": "a calculated one from the Alexandria database", "space_group": "P-4m2", "cell": {"a": 4.382, "c": 10.753}, "sites": [["Sr", "2g", 0, 0.5, 0.2491], ["Pt", "1a", 0, 0, 0], ["Pt", "1b", 0.5, 0.5, 0], ["Pt", "2g", 0, 0.5, 0.6479], ["Ag", "1c", 0.5, 0.5, 0.5], ["Ga", "1d", 0, 0, 0.5], ["Ga", "2g", 0, 0.5, 0.8784]]}}, "values": {"formation_energy_eV_per_atom": -0.809, "energy_above_hull_meV_per_atom": 42, "cohesive_energy_eV_per_atom": 4.58, "band_gap_eV": 0.0, "states_at_fermi_level_per_eV_per_atom": 0.43, "unenhanced_sommerfeld_coefficient_mJ_per_K2_per_mol_of_atoms": 1.02, "density_g_per_cm3": 10.63, "volume_Å3_per_atom": 19.88, "magnetic_order": "none", "formation_energy_with_spin_orbit_eV_per_atom": -0.78, "band_gap_with_spin_orbit_eV": 0.0, "states_at_fermi_level_with_spin_orbit_per_eV_per_atom": 0.42, "dimensions_of_bonding": 3, "is_polar": false, "nearest_neighbours_Å": {"Pt–Ga": 2.48, "Pt–Ag": 2.69, "Sr–Pt": 3.19}, "neighbours": {"Sr": "8 Pt (4 at 3.19 and 4 at 3.51 Å), 6 Ga (4 at 3.30 and 2 at 3.46 Å) and 2 Ag at 3.46 Å", "Pt1 and Pt2": "4 Ga at 2.54 Å, 4 Pt at 3.00 Å and 4 Sr at 3.51 Å [distorted cuboctahedron]", "Pt3": "3 Ga (1 at 2.48 and 2 at 2.69 Å), 2 Ag at 2.69 Å and 4 Sr at 3.19 Å", "Ag": "4 Pt at 2.69 Å, 4 Ga at 3.00 Å and 4 Sr at 3.46 Å [distorted cuboctahedron]", "Ga1": "4 Pt at 2.69 Å, 4 Ag at 3.00 Å and 4 Sr at 3.46 Å [distorted cuboctahedron]", "Ga2": "5 Pt (1 at 2.48 and 4 at 2.54 Å) and 4 Sr at 3.30 Å"}, "lowest_mixture_of_other_formulas": [{"formula": "SrPt3Ga2", "space_group": "P6/mmm", "share_of_atoms": 0.48, "formation_energy_eV_per_atom": -0.947, "structure_is_by_analogy": true}, {"formula": "SrPt2Ga2", "space_group": "P4/nmm", "share_of_atoms": 0.3, "formation_energy_eV_per_atom": -0.935, "structure_is_from": "Alexandria"}, {"formula": "SrAg5", "space_group": "P6/mmm", "share_of_atoms": 0.12, "formation_energy_eV_per_atom": -0.181, "structure_is_from": "the Materials Project"}, {"formula": "Sr2Pt2Ga", "space_group": "C2/c", "share_of_atoms": 0.1, "formation_energy_eV_per_atom": -0.946, "structure_is_by_analogy": true}], "energy_above_that_mixture_meV_per_atom": 42}, "notes_on_the_results": {"notes": ["No lower state came from starting with parallel spins. The first, coarse run had moments, which died in the relaxation."]}, "run_times": {"relaxation_and_ground_state": ["The learned potential PET-MAD, first guess at the structure, which DFT may not use (10 atoms): 19 s on 4 vCPUs (AMD EPYC).", "Our DFT code, r²SCAN single point, 5 runs (10 atoms): from 14 s (196 k-points, light settings) to 34 s (432 k-points) on 4 vCPUs (AMD EPYC), summing to 2.0 min.", "Our DFT code, r²SCAN relaxation, 2 runs (10 atoms, 196 k-points, spin-polarised, 8 steps): 33 to 35 s each on 16 vCPUs (AMD EPYC).", "Our DFT code, r²SCAN single point with band energies (10 atoms, 256 k-points, bands at 121 k-points): 16 s on 16 vCPUs (AMD EPYC).", "Our DFT code, r²SCAN single point with density of states (10 atoms, 147 k-points, 1,176-point k-mesh for the density of states): 15 s on 16 vCPUs (AMD EPYC).", "Our DFT code, r²SCAN+SOC single point with density of states (10 atoms, 147 k-points, 1,176-point k-mesh for the density of states): 44 s on 16 vCPUs (AMD EPYC).", "Together these used 47 vCPU-minutes."]}}